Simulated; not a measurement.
{"formula": "Zn2SnO4", "space_group": "P4_122", "property": "pair of antisites", "of": {"defect": "Sn and Zn on each other's sites", "charge": 0}, "method": {"name": "r²SCAN supercell, relaxed in a fixed cell", "program": "dft", "known_error": "It wasn't checked against measurement; in seven tests a larger cell changed it by up to 0.34 eV, and may change it by more where the two atoms aren't neighbours or leave their sites."}, "notes": ["Two nearby atoms of unlike elements, from among Sn and Zn, were exchanged in a supercell of 112 atoms that repeats every 12.2 Å, and all atoms were relaxed in the fixed cell.", "Only the neutral defect was calculated, though in a crystal with a gap a charged one may cost less.", "An element's sites are numbered in the order in which the structure lists them.", "The values leave out spin–orbit coupling.", "The remaining notes are on the crystal's structure and ground state.", "The gap of an oxide of Zn, Cd, In or tetravalent Sn in r²SCAN is often half the real one."], "structure": {"cell": {"a": 6.133, "c": 8.616}, "sites": [["Zn", "4a", 0, 0.2248, 0], ["Zn", "4c", 0.2539, 0.2539, 0.375], ["Sn", "4b", 0.5, 0.2339, 0], ["O", "8d", 0.0103, 0.2553, 0.756], ["O", "8d", 0.2574, 0.4775, 0.9901]], "relaxed_in": "r²SCAN", "starting_structure": "a calculated one from the Alexandria database"}, "values": {"energy_to_exchange_two_nearby_atoms_eV": 0.85}, "ground_state": {"method": "r²SCAN", "program": "dft", "energy_above_hull_meV_per_atom": 8, "magnetic_order": "none"}, "notes_on_the_results": {"notes": ["The cheapest pair is Sn–Zn1 (3.09 Å), whose exchange takes 0.85 eV.", "The mean distance to the atoms that were nearest to each site goes from 2.07 to 2.12 Å with Zn on Sn's site and from 2.12 to 2.07 Å with Sn on Zn1's site.", "The crystal's gap in r²SCAN is 2.01 eV, and the swap leaves 4.0 electrons in it, about 0.3 eV above the valence band. Further filled levels lie up to about 0.2 eV above the valence band.", "A learned potential (PET-OMat) gave DFT its first guesses, and found no other low minimum by pushing the atoms around this pair, leaving aside any in which it goes back. Also relaxed: Sn–Zn1 (3.07 Å), at the same energy. Further pairs were relaxed only with that potential, which puts Sn–Zn2 (3.52 Å), Sn–Zn2 (3.65 Å) and Sn–Zn2 (3.57 Å) higher, though it can misrank them."]}, "run_times": {"this_property": ["The learned potential PET-OMat, relaxations of a supercell with an antisite pair (112 atoms, 5 defect positions): 64 s on 16 vCPUs (AMD EPYC).", "r²SCAN relaxation in a fixed cell, 3 runs (112 atoms, 2×2×2 k-mesh, 4 steps): 3.5 to 4.2 min each on 16 vCPUs (AMD EPYC), summing to 12 min.", "r²SCAN single point, 6 runs (112 atoms): from 87 s (16 k-points) to 13 min (2×2×2 k-mesh, spin-polarised) on 16 vCPUs, summing to 43 min.", "r²SCAN single point, 2 runs (28 atoms): 13 s (32 k-points) and 20 s (64 k-points) on 4 vCPUs (Intel Xeon).", "Together these used 15 vCPU-hours.", "Its runs, timed or not, include those on the perfect crystal."]}}